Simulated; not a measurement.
{"formula": "Hf2Zr3TiN6", "space_group": "C2/m", "property": "electric field gradients and quadrupole couplings", "method": {"name": "r²SCAN", "program": "dft", "known_error": "In our tests on 74 crystals, 83 quadrupole couplings of various elements lay typically 10% from the measured ones, and within 25% four times in five, though small ones can be far off."}, "notes": ["The gradients are for atoms at rest. Vzz is the tensor's principal value of largest size. A coupling is the size of eQVzz/h, for the isotope's tabulated quadrupole moment Q (Stone, IAEA, INDC(NDS)-0833, 2021). A site's number counts its element's sites in the structure's order.", "Spin–orbit coupling is left out, which can move the gradients at and beside Hf. In our tests it moved some heavy elements' by next to nothing, and Bi's in Bi₂Se₃ by over half."], "values": {"sites": {"Hf": {"Vzz_1e21_V_per_m2": 2.14, "asymmetry": 0.12, "isotope": "177Hf", "quadrupole_coupling_size_MHz": 174, "highest_NQR_line_MHz": 37.3}, "Zr1": {"Vzz_1e21_V_per_m2": -1.22, "asymmetry": 0.68, "isotope": "91Zr", "quadrupole_coupling_size_MHz": 5.19, "highest_NQR_line_MHz": 1.45}, "Zr2": {"Vzz_1e21_V_per_m2": -1.14, "asymmetry": 0.34, "isotope": "91Zr", "quadrupole_coupling_size_MHz": 4.85, "highest_NQR_line_MHz": 1.42}, "Ti": {"Vzz_1e21_V_per_m2": -0.12, "asymmetry": 0.55, "isotope": "49Ti", "quadrupole_coupling_size_MHz": 0.734, "highest_NQR_line_MHz": 0.152}, "N1": {"Vzz_1e21_V_per_m2": 0.82, "asymmetry": 0.01, "Vzz_axis": "along its bonds to Ti and Zr", "isotope": "14N", "quadrupole_coupling_size_MHz": 0.404, "highest_NQR_line_MHz": 0.303}, "N2": {"Vzz_1e21_V_per_m2": 0.77, "asymmetry": 0.11, "Vzz_axis": "along its bonds to Ti and Zr", "isotope": "14N", "quadrupole_coupling_size_MHz": 0.381, "highest_NQR_line_MHz": 0.297}}}, "structure": {"cell": {"a": 5.522, "b": 9.568, "c": 5.546, "beta": 109.34}, "sites": [["Hf", "4g", 0, 0.1661, 0], ["Zr", "2c", 0, 0, 0.5], ["Zr", "4h", 0, 0.3359, 0.5], ["Ti", "2b", 0, 0.5, 0], ["N", "4i", 0.2479, 0, 0.2388], ["N", "8j", 0.2451, 0.3342, 0.2384]], "relaxed_in": "r²SCAN", "starting_structure": "a calculated one from the Alexandria database"}, "ground_state": {"method": "r²SCAN", "program": "dft", "energy_above_hull_meV_per_atom": 57, "magnetic_order": "none"}, "notes_on_the_results": {"notes": ["By Löwdin's projections, N1's p orbital along the axis of Vzz holds 1.41 electrons, and the two across it 1.43 each on average; N2's p orbital along the axis of Vzz holds 1.41 electrons, and the two across it 1.43 each on average. These counts move charge from anions to cations, so they compare only between sites with like neighbours, and to about 0.03 electron. In our tests an imbalance of under 0.2 electron followed the gradient poorly.", "At Hf, Zr1, Zr2 and Ti, a coarser mesh of k-points may change the gradient by up to a quarter, or by 0.04 × 10²¹ V/m² where it is small."]}, "run_times": {"this_property": ["r²SCAN single point with electric field gradients, 2 runs (12 atoms): 17 s (9×9×9 k-mesh) and 33 s (1,584 k-points) on 16 vCPUs (AMD EPYC).", "r²SCAN single point (12 atoms, 9×9×9 k-mesh): 20 s on 16 vCPUs (AMD EPYC).", "Together these used 19 vCPU-minutes."]}}